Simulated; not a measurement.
{"property": "capture of carriers at a defect's level", "host": "α-Al₂O₃", "formula": "Al2O3", "space_group": "R-3c", "defect": "C on a site of O next to an interstitial Cu", "symbol": "C_O–Cu_i", "level": "(-2/-3)", "method": "Every value is calculated by DFT, and not measured, in our plane-wave PAW DFT code. Each is under its method's name: the screened hybrid HSE06; DD-r²SCAN, which is r²SCAN with a share of 1/ε∞ = 0.322 of unscreened exact exchange; the middle-range hybrid HISS; or plain r²SCAN, whose gap is too narrow. The cell has 190 sites, on r²SCAN's lattice, with one mean-value k-point and smooth cutoffs centred on 510 eV (HSE06 and HISS) and 540 eV (DD-r²SCAN and r²SCAN). Each charge's start came from a search of many sites, shapes and spins in r²SCAN and HSE06, on an earlier build. HSE06 relaxed those starts. To find two states that a downhill path joins, one charge's structure is then given the other charge and relaxed. Each method relaxed both states at those spins, and followed each along the line through the minima, with closed shells kept unpolarised. Lower electronic states were searched for at both minima's structures, and not at the other points. The points take a looser SCF tolerance than the default, which moved a test's energy by under 0.2 meV. Where the carrier leaves its orbital on the defect, the difference of the two curves is extended as a straight line. Levels have Kumagai and Oba's correction (Phys. Rev. B 89, 195205), and count from that method's own band edges. The ions beyond the cell are added, as a second vibration that a point charge displaces, to the relaxation energies, Huang–Rhys factors, light, barriers and cross-sections. Cross-sections follow Alkauskas, Yan and Van de Walle (Phys. Rev. B 90, 075202), on each method's anharmonic curves. All take HSE06's electron–phonon coupling with the bands within 26 meV of the edge, uncorrected for the cell's charge, and a point charge's Sommerfeld factor at HSE06's harmonic mean mass. That analysis is by our own code. There is no spin–orbit coupling, dispersion term, vibrational entropy or narrowing of the gap by vibrations.", "lab_check": {"result": "This kind missed most of the marks that were set before it was compared with measurements. Only its levels passed. The figures are HSE06's, mostly for Si, Ge and GaN, and no gate oxide or silicon nitride was checked.", "levels": "Passed in HSE06 and DD-r²SCAN, and missed in the other two. 55 of 57 were found, and missed by 0.13 eV on average (10% of the gap), and by up to 0.67. DD-r²SCAN's missed by 0.13, HISS's by 0.18 and r²SCAN's by 0.28. Differences within a host missed by 0.14 eV, which is 90% of their mean size, though those over 0.2 eV had the right sign in 93% of pairs. The only three in oxides (Ga₂O₃ and ZnO) were all about 0.4 eV too shallow (34 to 71% of their depth). HSE06's gaps of GaN and AlN are 8% too narrow, and the other hybrids' 5 to 16% too wide. Oxides' gaps may be further off.", "relaxation_energies": "Missed. 20 were too large by 0.17 eV on average (53% of the measured mean), as an offset and not a factor, and the other hybrids' were larger still. In GaN about 0.07 eV of that comes from how the measured ones are defined. Changes within a host were good to 28%, and those over 0.1 eV had the right sign in 96% of pairs. Ten phonon energies were 37% too low, largely as they leave out the ions beyond the cell.", "light": "Missed. All 16 energies were too low, by 0.45 eV on average (17%; DD-r²SCAN's missed by 12% and HISS's by 11%) and by up to 1.3 in ZnO, though changes over 0.2 eV within a host all had the right sign. Ten widths in GaN were within 11% on average, but their order was unreliable.", "cross_sections": "Missed badly. 30 of 44 got a value. The 16 that release under three times their relaxation energy were off by a median factor of 10, and by up to 10⁵. The other 14 were off by a median factor of about 6,000, and by up to 10¹⁰ or more, nearly all too low, as were all 7 at attractive centres.", "barriers": "Missed. The cross-sections' own had a value for only 11, which missed by 0.02 eV on average, or as much as their size. Of the 16 classical barriers on the curves, 8 were under 0.1 eV, and the rest were 0.12 to 2.3 eV. So a high barrier or a small cross-section here doesn't show that the real capture is slow."}, "known_error": "A random sample, of 69 levels of 25 defects, was repeated in HSE06 in a cell about twice as large, at one k-point. In gaps over 2 eV the levels moved by 0.3% of the gap on average, the relaxation energies by 1.5% of their mean and the barriers by 5% of theirs. In narrower gaps those were 1.3%, 7% and 27%, the last mostly in a few cases. Cross-sections typically moved under twofold, but at worst by over 10⁵ (in Ge). By the later, fuller set of those repeats, about one in nine distances between the minima, and one in seven Huang–Rhys factors, moved by 10% or more. Searching 26 crossings in all coordinates changed their barriers by about 20% of their mean, and lowered 5 by over 0.1 eV. In a small cell, VASP's HSE06 repeated 172 sums of the two relaxation energies to 0.3% of their mean in the wider gaps, and to 0.5% in the narrower. In one more it ended in another electronic state, and was 55% higher. A barrier that rests on an extended curve is rough. Searching 61 defects again, with three times the random moves, found a lower state at 7 of their 183 stable charges (4%).", "definitions": "Q is the mass-weighted distance along the straight line from the higher charge's minimum (x = 0) to the lower's (x = 1). A charge's relaxation energy is its energy at the other's structure above its own minimum. Its phonon energy is from the cell's curvature along Q about that minimum, and its Huang–Rhys factor counts the phonons in its relaxation. A barrier on the curves is the least classical energy at which the two states meet, with the carrier at its band's edge. Tunnelling or a crossing off the line can make a real activation energy far lower, and a repulsive centre's field adds to it. Marcus's is (released − λ)²/4λ, for the mean relaxation energy λ, where the two are within twofold. A capture is inverted if it releases more than the final charge's relaxation energy. Light's energies are vertical ones, between the level and that band's edge. They're given where they lie in the gap and both charges keep the carrier on the defect, and don't show that it glows. A width is at half height, for a Gaussian. It takes one vibration along the line for all those in the cell, and so is narrower than they would give wherever soft and stiff ones both take part. A cross-section is for direct capture by many phonons alone, into one final structure, and is the coefficient over √(3kT/m), with the density-of-states mass. It leaves out capture through excited or hydrogen-like states, other vibrations, Auger capture and light, so a real one can be far larger. The carrier is taken to be in its band, though many oxides trap holes by themselves. A host's atom between the sites, with an empty site beside it, has sometimes just swung aside by about 1 Å, with its bonds whole. A small v is a vacancy.", "notes_with_values_in_HSE06_unless_they_name_another_method": ["Some of these results are doubtful; see the notes after them."], "band_gap_eV": {"HSE06": 8.11, "DD-r²SCAN": 10.15, "HISS": 9.45, "r²SCAN": 7.15}, "level_above_valence_band_eV": {"HSE06": 7.81, "DD-r²SCAN": 9.17, "HISS": 8.65, "r²SCAN": 7.01}, "distance_between_the_minima_u½Å": {"HSE06": 3.65, "DD-r²SCAN": 5.86, "HISS": 3.43, "r²SCAN": 4.0}, "longest_move_of_an_atom_Å": {"HSE06": 0.47, "DD-r²SCAN": 0.57, "HISS": 0.44, "r²SCAN": 0.49}, "part_of_each_relaxation_energy_from_ions_beyond_the_cell_eV": 0.39, "states": [{"charge": -2, "net_spin_μB": 1, "structure_in_HSE06": "One Al lies between the sites, with 3 O at 1.79 to 1.83 Å and 1 C at 1.97 Å. One C lies on a 4-fold site of O, with 1 Cu at 1.91 Å and 5 Al at 1.95 to 2.08 Å. One Cu lies between the sites, with 1 C at 1.91 Å, 5 O at 2.05 to 2.51 Å and 5 Al at 2.16 to 2.62 Å. A 6-fold site of Al is empty, 1.39 Å from the Al, 3.21 Å from the C and 4.76 Å from the Cu. Of the host's other atoms, these have drawn apart: Al–O from 1.86 to 2.47 Å.", "relaxation_energy_eV": {"HSE06": 2.05, "DD-r²SCAN": 2.79, "HISS": 2.18, "r²SCAN": 2.1}, "phonon_energy_meV": {"HSE06": 35, "DD-r²SCAN": 33, "HISS": 39, "r²SCAN": 34}, "Huang_Rhys_factor": {"HSE06": 51.0, "DD-r²SCAN": 77.0, "HISS": 49.0, "r²SCAN": 54.0}}, {"charge": -3, "net_spin_μB": 0, "structure_in_HSE06": "One Al lies between the sites, with 4 O at 1.80 to 2.23 Å and 1 C at 1.97 Å. One C lies on a 4-fold site of O, with 1 Cu at 1.89 Å and 5 Al at 1.96 to 2.04 Å. One Cu lies between the sites, with 1 C at 1.89 Å, 5 Al at 2.12 to 2.60 Å and 5 O at 2.21 to 2.67 Å. A 6-fold site of Al is empty, 1.46 Å from the Al, 3.23 Å from the C and 4.71 Å from the Cu. Of the host's other atoms, these have drawn together: Al–O from 3.22 to 2.11 Å. Of the host's other atoms, these have drawn apart: Al–O from 1.86 to 2.85 Å.", "relaxation_is_a_rough_one_from_an_extended_curve_in": "HSE06 and r²SCAN", "relaxation_energy_eV": {"HSE06": 1.44, "DD-r²SCAN": 1.6, "HISS": 1.61, "r²SCAN": 1.34}, "phonon_energy_meV": {"HSE06": 31, "DD-r²SCAN": 26, "HISS": 33, "r²SCAN": 30}, "Huang_Rhys_factor": {"HSE06": 38.0, "DD-r²SCAN": 50.0, "HISS": 41.0, "r²SCAN": 35.0}}], "electron_capture": {"reaction": "C_O–Cu_i(-2) + e⁻ → C_O–Cu_i(-3)", "centre": "repulsive", "energy_released_eV": {"HSE06": 0.31, "DD-r²SCAN": 0.98, "HISS": 0.8, "r²SCAN": 0.15}, "Marcus's_barrier_eV": {"HSE06": 0.3, "DD-r²SCAN": 0.17, "HISS": 0.16, "r²SCAN": 0.36}, "absorbed_light_that_frees_the_carrier_eV": {"HSE06": 2.36, "DD-r²SCAN": 3.77, "HISS": 2.98, "r²SCAN": 2.24}, "direct_multiphonon_cross_section_at_300_K_cm²": {"HSE06": 1.4e-21, "HISS": 4.2e-19, "r²SCAN": 4.9e-23}, "its_range_among_the_hybrids_in_decades": 2.5, "in_HSE06": {"coupling_eV_per_u½Å": 0.12, "coupling_taken_at": "C_O–Cu_i(-3)", "Sommerfeld_factor_at_300_K": 0.00023, "coefficient_at_300_K_cm³_per_s": 2.7e-14, "cross_section_cm²": {"150 K": "under 1e-24", "450 K": 6.8e-20}, "its_activation_energy_near_300_K_eV": 0.27}}, "hole_capture": {"reaction": "C_O–Cu_i(-3) + h⁺ → C_O–Cu_i(-2)", "centre": "attractive", "energy_released_eV": {"HSE06": 7.81, "DD-r²SCAN": 9.17, "HISS": 8.65, "r²SCAN": 7.01}, "barrier_on_the_curves_eV": {"HSE06": "over 2.5", "DD-r²SCAN": "over 2.5", "HISS": "over 2.5", "r²SCAN": "over 2.5"}, "Marcus's_barrier_eV": {"HSE06": "over 2.5", "DD-r²SCAN": "over 2.5", "HISS": "over 2.5", "r²SCAN": "over 2.5"}, "emitted_light_eV": {"HSE06": 5.75, "DD-r²SCAN": 6.38, "HISS": 6.47, "r²SCAN": 4.91}, "its_width_at_0_K_eV": {"HSE06": 0.71, "DD-r²SCAN": 0.67, "HISS": 0.75, "r²SCAN": 0.69}, "doubts_on_the_cross_section": "In HSE06 the capture releases over three times its relaxation energy, where one vibration gives far too little, and other routes usually take over. An attractive centre often captures much faster through its hydrogen-like states.", "direct_multiphonon_cross_section_at_300_K_cm²": {"HSE06": "under 1e-24", "HISS": "under 1e-24", "r²SCAN": "under 1e-24"}, "in_HSE06": {"coupling_eV_per_u½Å": 0.026, "coupling_taken_at": "C_O–Cu_i(-3)", "Sommerfeld_factor_at_300_K": 46.0}}, "agreement_between_methods": {"the_level_lies": {"in the gap's upper half": "HSE06, DD-r²SCAN, HISS and r²SCAN"}, "the_lower_barrier_on_the_curves_is": {"the electron's": "HSE06, DD-r²SCAN, HISS and r²SCAN"}, "the_electron's_capture_is": {"not inverted": "HSE06, DD-r²SCAN, HISS and r²SCAN"}, "the_hole's_capture_is": {"inverted": "HSE06, DD-r²SCAN, HISS and r²SCAN"}, "range_of_λ_among_the_hybrids_as_percent_of_its_mean": 23}, "atoms_in_HSE06": {"orbital_that_takes_the_carrier": "By Löwdin's projections at x = 0.5 and one k-point, which can make like atoms differ, it has 32% on Al6 (mostly p), 17% on Cu1 (mostly s), 10% on O4 (mostly p), 7% on O11 (mostly p) and 6% on O9 (mostly p), and 5% on the half of the atoms that is furthest from the defect.", "bonds_and_near_distances_that_change_most_Å_from_-2_to_-3": ["Al9–O4 2.747 → 2.114", "Al8–O12 2.128 → 2.386", "O4–Cu1 2.051 → 2.303", "O8–Al7 2.044 → 2.242", "O10–Al7 2.036 → 2.216", "Al9–O13 1.974 → 2.126"], "columns": "atom | place at x = 0, in Å from the defect's middle | move to x = 1, in Å | moments at x = 0 and 1, in μB | Bader charges likewise", "nearest_atoms": ["Al1 | -0.74 0.26 -0.71 | -0.03 -0.02 0.06 | 0.00 0.00 | 2.53 2.54", "C1 | 0.57 0.39 0.75 | -0.01 0.00 0.03 | 0.01 0.00 | -2.86 -2.85", "Cu1 | 1.07 -0.91 2.07 | -0.20 -0.04 0.02 | 0.23 0.00 | -0.10 -0.73", "O1 | -0.17 1.86 -1.28 | -0.01 -0.02 0.01 | 0.00 0.00 | -1.74 -1.74", "O2 | 0.02 -1.25 -1.33 | 0.00 0.02 0.00 | 0.00 0.00 | -1.74 -1.74", "O3 | -2.52 0.17 -1.16 | -0.02 0.01 -0.03 | 0.00 0.00 | -1.73 -1.73", "Al2 | 1.53 1.64 -0.41 | -0.01 -0.01 0.01 | 0.00 0.00 | 2.56 2.56", "Al3 | -1.03 0.30 1.88 | -0.09 0.06 0.05 | 0.01 0.00 | 2.55 2.55", "Al4 | 1.55 -1.13 -0.11 | -0.01 -0.02 0.03 | 0.01 0.00 | 2.54 2.54", "O4 | -0.65 -1.03 3.18 | -0.45 0.09 0.09 | 0.12 0.00 | -1.68 -1.74", "Al5 | 1.40 1.64 2.18 | -0.01 -0.04 0.02 | 0.01 0.00 | 2.56 2.56", "O5 | -1.67 -1.08 -3.53 | 0.00 0.00 0.00 | 0.00 0.00 | -1.71 -1.71", "O6 | -1.68 1.60 -3.53 | 0.01 0.00 0.00 | 0.00 0.00 | -1.71 -1.71", "O7 | 0.64 0.27 -3.55 | 0.01 0.00 0.00 | 0.00 0.00 | -1.71 -1.71", "Al6 | 1.62 -1.18 4.14 | 0.00 -0.10 -0.09 | 0.22 0.00 | 2.39 2.35", "O8 | 0.53 -2.63 0.86 | 0.09 -0.04 -0.13 | 0.01 0.00 | -1.70 -1.70", "O9 | 2.57 0.46 3.12 | 0.00 -0.05 -0.03 | 0.10 0.00 | -1.71 -1.72", "O10 | -1.70 -1.24 0.85 | 0.00 0.06 -0.05 | 0.00 0.00 | -1.74 -1.74", "O11 | 2.35 -2.78 3.14 | 0.08 -0.05 0.03 | 0.10 0.00 | -1.73 -1.75", "Al7 | -0.97 -2.53 2.25 | 0.10 0.06 0.15 | 0.01 0.00 | 2.58 2.54", "Al8 | -0.90 0.26 4.47 | 0.06 0.01 0.09 | 0.01 0.00 | 2.59 2.58", "O12 | -2.51 0.36 3.08 | -0.14 0.18 -0.05 | 0.01 0.00 | -1.72 -1.71", "Al9 | -3.29 -1.09 3.92 | 0.16 0.06 -0.08 | 0.00 0.00 | 2.59 2.59", "O13 | -4.03 -2.37 5.23 | 0.02 0.00 0.01 | 0.00 0.00 | -1.73 -1.72"]}, "curves_in_HSE06": {"columns": "x | Q in u½Å | the cell's energy in eV above its own minimum, of C_O–Cu_i(-2) | of C_O–Cu_i(-3). Brackets mark a point that the curve leaves out, as one charge's electrons are changing their state there or before it, and a dash one that wasn't obtained.", "points": ["-1.10 | -4.03 | 2.616 | (3.853)", "-0.81 | -2.95 | 1.395 | (2.670)", "-0.54 | -1.95 | 0.607 | (1.921)", "-0.27 | -1.00 | 0.156 | (1.401)", "0.00 | 0.00 | 0.000 | (0.957)", "0.25 | 0.91 | 0.119 | 0.598", "0.50 | 1.83 | 0.452 | 0.294", "0.75 | 2.74 | 0.970 | 0.082", "1.00 | 3.65 | 1.658 | 0.000", "1.34 | 4.89 | 2.914 | 0.214", "1.54 | 5.64 | 3.967 | 0.662", "1.74 | 6.35 | 5.316 | 1.477", "1.91 | 6.97 | 6.958 | 2.690"]}, "host_crystal": {"primitive_cell_Å": ["-4.7596 0.0000 0.0000", "2.3798 -4.1219 0.0000", "-2.3798 1.3740 4.3321"], "supercell_matrix": [[-2, -3, -1], [0, 2, -1], [3, 0, -1]], "nearest_image_Å": 12.7, "means_over_directions_in_r²SCAN": {"optical_permittivity": 3.1, "static_permittivity": 10.1, "mean_longitudinal_optical_phonon_meV": 108}, "masses_of_one_band_and_valley_in_HSE06": {"electron": {"density_of_states": 0.38, "harmonic_mean": 0.38}, "hole": {"density_of_states": 2.1, "harmonic_mean": 0.9}}}, "notes_on_the_results": {"notes_with_values_in_HSE06_unless_they_name_another_method": ["C_O–Cu_i(-2) is never the lowest charge (a negative U), by at least 0.54 eV: -1 and -3 are equal at 7.93 eV from the valence band's edge.", "This C_O–Cu_i(-3) lies 0.41 eV above the lowest that was found at that charge, and so is metastable. The level between the two charges' lowest states is at 7.40 eV from the valence band's edge.", "In DD-r²SCAN an atom ended over 0.25 Å from its start, so the values are for another structure than HSE06's."]}, "run_times": ["HSE06 relaxation and search for lower electronic states in our DFT code, 4 runs (191 atoms): 24 to 28 s each on one H100.", "HSE06 in our DFT code: both charges' relaxations, the points of both curves, and the searches for lower electronic states (191 atoms): 166 s on one H100.", "HSE06 relaxation of the perfect supercell, and band edges in the primitive cell, in our DFT code (190 atoms): 22 s on one H200.", "HSE06 electron–phonon couplings with the band edges in our DFT code (191 atoms): 103 s on one H100.", "DD-r²SCAN in our DFT code: both charges' relaxations, the points of both curves, and the searches for lower electronic states (191 atoms): 214 s on one H100.", "DD-r²SCAN relaxation of the perfect supercell, and band edges in the primitive cell, in our DFT code (190 atoms): 14 s on one H200.", "HISS in our DFT code: both charges' relaxations, the points of both curves, and the searches for lower electronic states (191 atoms): 209 s on one H100.", "HISS relaxation of the perfect supercell, and band edges in the primitive cell, in our DFT code (190 atoms): 28 s on one H200.", "r²SCAN in our DFT code: both charges' relaxations, the points of both curves, and the searches for lower electronic states (191 atoms): 854 s on 32 vCPUs (Intel Xeon 6975P-C).", "r²SCAN relaxation of the perfect supercell, and band edges in the primitive cell, in our DFT code (190 atoms): 12 s on 32 vCPUs (AMD EPYC)."]}